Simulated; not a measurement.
{"formula": "Mn3Ir", "space_group": "P4/mmm", "property": "magnetic moments under pressure", "method": {"name": "r²SCAN, from cells of slightly less and more volume with the shape and atoms relaxed, at 0 K", "program": "dft", "known_error": "In our tests of r²SCAN on three strongly magnetic metals, the net moment's fall with pressure was within 12% of the measured one in two of them, but three times too small in YFe₂, and in 29 crystals whose d ln m/d ln V was 1 or more, another meta-GGA found no magnetic order in half, and typically differed by a factor of two in the rest."}, "notes": ["r²SCAN can give V, Cr or Mn moments that are too large, or that the real metal lacks, and may then make it far too soft. In one test, on ten metals in which a third or more of the atoms were of those elements and had at least 1 μB, three bulk moduli were 24 to 43% below the measured ones, and the rest within 18%.", "The values leave out spin–orbit coupling.", "The remaining notes are on the crystal's structure and ground state.", "r²SCAN can give a metal moments that are too large, or that the real one lacks, and can choose the wrong order.", "r²SCAN's large moments on Mn made several metals' volumes over 5% too large in our tests."], "caution": "The crystal's structure or ground state is in some doubt; see the notes after the results.", "structure": {"cell": {"a": 3.859, "c": 3.732}, "sites": [["Mn", "1a", 0, 0, 0], ["Mn", "2e", 0, 0.5, 0.5], ["Ir", "1c", 0.5, 0.5, 0]], "relaxed_in": "r²SCAN", "starting_structure": "a calculated one from the Alexandria database"}, "values": {"log_moment_slope_with_log_volume": 0.74, "hydrostatic_bulk_modulus_GPa": 142}, "ground_state": {"method": "r²SCAN", "program": "dft", "energy_above_hull_meV_per_atom": 0, "magnetic_order": "ferrimagnetic"}, "notes_on_the_results": {"notes": ["With 2% less and more volume (steps of 0.02 in ln V), and the shape and atoms relaxed, in the same magnetic order, the pressure changes by +2.98 and −2.69 GPa, which is a bulk modulus of 142 GPa. Each 1% of volume changes a by 0.33% and c by 0.35%.", "The integral of the spin density's size, which is 2.95 μB per atom, changes by −1.48% when squeezed and by +1.46% when stretched, so d ln m/d ln V is 0.74. The net moment changes by −0.040 and +0.043 μB per formula unit.", "The remaining notes are on the crystal's structure and ground state.", "The crystal's relaxation moved far from the starting structure.", "The crystal's relaxation began in space group Cmmm with 4 atoms in the primitive cell, and ended within 0.03 Å of the higher symmetry of space group P4/mmm.", "A non-collinear magnetic order, of which none was calculated, is likely to be lower."]}, "run_times": {"this_property": ["r²SCAN relaxation in a fixed cell, 7 runs (4 atoms, 3,718 k-points, spin-polarised, 1 step): 9 to 16 s each on 16 vCPUs (AMD EPYC), summing to 81 s."]}}